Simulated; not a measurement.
{"material": "amorphous Ta₆₈Hf₃₂ oxide", "nominal_atomic_percent": {"Hf": 9.58, "O": 70.06, "Ta": 20.36}, "how_its_cells_were_made": "The learned potential PET-MAD-S 1.6 cooled 6 melts of about 98 atoms (starting temperature 4300 to 4500 K) at 95 to 99 K/ps, with its pressure corrected to DFT's, to 45% of their starting temperature, and then to 300 K in a few ps. VASP, in r²SCAN+rVV10 without spin, then relaxed each glass's atoms and volume at 0 K. Springs kept the hot anions from pairing. So fast a quench leaves more disorder than a real glass has, and the composition may really crystallise or unmix.", "cell": "Number 3 of 6. One cell's values scatter about the glass's.", "atoms_in_the_cell": {"Hf": 9, "O": 68, "Ta": 20}, "structure": {"method": "A learned potential's quench, last relaxed in r²SCAN+rVV10 by our DFT code.", "cubic_cell_side_angstrom": 11.107, "positions_angstrom": {"Hf": [[0.68, 1.69, 9.68], [3.58, 7.32, 8.83], [6.48, 0.97, 5.72], [8.78, 4.38, 9.63], [5.9, 9.06, 4.49], [3.38, 3.95, 9.18], [0.27, 0.11, 4.4], [8.25, 4.09, 5.79], [3.67, 0.58, 3.4]], "O": [[4.27, 0.58, 1.5], [1.56, 0.06, 10.61], [10.54, 0.13, 8.77], [10.24, 0.98, 11.1], [7.64, 4.65, 0.77], [0.95, 9.63, 5.45], [5.83, 11.11, 3.43], [0.99, 6.68, 0.65], [10.57, 9.19, 10.36], [1.18, 1.72, 5.05], [2.94, 8.94, 0.9], [10.34, 7.66, 3.98], [7.88, 9.13, 9.6], [0.63, 4.67, 7.54], [0.86, 6.91, 6.21], [8.19, 0.55, 8.78], [4.77, 4.22, 10.65], [0.32, 9.18, 1.59], [8.27, 10.77, 0.63], [5.41, 7.52, 5.59], [9.36, 7.76, 6.77], [4.1, 5.45, 7.88], [9.06, 4.96, 7.66], [7.81, 2.06, 6.89], [7.9, 6.24, 9.63], [6.36, 6.93, 0.51], [0.64, 1.82, 7.64], [2.05, 8.48, 9.47], [5.54, 0.59, 7.55], [7.34, 1.6, 1.87], [6.01, 9.47, 0.97], [4.53, 4.91, 5.22], [9.95, 2.77, 9.07], [1.87, 11.06, 3.21], [1.6, 7.16, 3.3], [4.97, 2.74, 8.45], [2.81, 1.85, 9.14], [10.21, 4.73, 11.06], [9.88, 0.34, 3.08], [10.95, 5.33, 2.83], [4.52, 1.67, 5.48], [9.36, 6.8, 1.57], [6.75, 2.83, 4.66], [6.91, 10.24, 5.75], [1.56, 4.45, 4.9], [9.97, 5.58, 5.4], [10.06, 3.0, 6.11], [6.58, 4.38, 6.99], [5.6, 4.32, 2.6], [3.21, 8.03, 7.02], [1.44, 3.64, 10.19], [4.16, 6.21, 1.3], [7.29, 3.14, 9.69], [2.8, 10.97, 7.34], [2.84, 3.16, 6.98], [4.77, 8.38, 2.97], [7.44, 6.04, 5.55], [3.63, 2.58, 3.3], [5.87, 7.2, 8.17], [9.98, 0.31, 6.01], [3.91, 10.06, 4.92], [8.4, 4.67, 3.63], [9.76, 2.98, 1.86], [10.87, 6.57, 9.19], [4.79, 8.15, 10.16], [7.69, 8.34, 3.98], [5.98, 0.82, 10.56], [2.57, 5.81, 9.76]], "Ta": [[11.04, 7.46, 2.13], [1.37, 9.4, 10.96], [9.25, 10.45, 10.09], [2.64, 9.54, 6.16], [0.96, 3.18, 6.25], [3.75, 1.53, 7.47], [6.54, 1.6, 9.02], [6.77, 7.65, 9.81], [0.74, 5.49, 10.38], [6.08, 0.17, 1.37], [8.77, 7.3, 5.06], [9.19, 4.83, 2.01], [9.67, 1.39, 7.46], [0.72, 6.05, 4.49], [5.56, 5.9, 6.61], [4.57, 8.08, 1.18], [5.7, 5.09, 0.89], [9.19, 1.21, 1.61], [10.57, 6.2, 7.34], [5.0, 3.48, 4.17]]}}, "density": {"method": "The volume that VASP's r²SCAN+rVV10 gave after the learned potential's quench.", "known_error": "It was 4% from the measured density (root mean square) in 45 oxide glasses and dense films.", "g_per_cm3": 7.65}, "thermal_conductivity": {"method": "Calculated by the harmonic theory of Allen and Feldman, in r²SCAN+rVV10 without spin, by our plane-wave PAW DFT code. That relaxed the cell's atoms again at its volume, to 0.003 eV/Å, and found its force constants by perturbation theory, at 500 eV and Γ. They were interpolated to 4×4×4 wavevectors, with the long-ranged forces of the Born charges. A mode's diffusivity sums its couplings to the others by the heat flux, and we gave that sum's delta function a Gaussian's standard deviation of 1.1 meV, which is four spacings of the lower half of the modes. The modes have Bose–Einstein statistics, and the structure is frozen at every temperature. Anharmonicity, the long free paths of sound waves, any electrons' heat and a film's interfaces are left out.", "known_error": "It usually reads low, and it failed its check on films. For about 55 bulk oxide glasses at room temperature, it gave a median 0.8 of the measured value, and 0.65 to 1.1 for eight in ten. About a quarter of those were measured as diffusivities, which we multiplied by our own heat capacities. For 19 oxide and nitride films the median was 0.8 too, but that range was 0.5 to 1.6, and it predicted the changes between one laboratory's films no better than assuming none. In–Zn and In–Ga–Zn oxides read 0.45 to 0.75, and no oxide of Hf or Zr could be checked. Other temperatures are nearly unchecked, and the cold values can be much lower still, as Si₃N₄'s was at 100 K.", "at_300_k_w_per_m_k": 0.589, "along_x_y_and_z_at_300_k_w_per_m_k": [0.558, 0.584, 0.624], "by_temperature_w_per_m_k": {"100 K": 0.318, "150 K": 0.416, "200 K": 0.489, "250 K": 0.546, "300 K": 0.589, "400 K": 0.646, "500 K": 0.68, "600 K": 0.701}}, "dielectric_response": {"method": "Perturbation theory in r²SCAN+rVV10 by our DFT code, on a shifted 2×2×2 mesh, with the ions' part from the harmonic modes at Γ. One soft mode can dominate that part in a cell.", "known_error": "These weren't themselves checked against measurements. In 356 oxide cells both constants were a median 2% above those of a method in VASP, whose static constant erred by about 25% against measured oxides. That one was 1.6 to 1.8 times too high for five of nine films with much La or Zr, and only 0.4 to 0.6 of the four highest measured constants, those of Nb₂O₅, SrTa₂O₆, LaLuO₃ and a bismuth borate.", "electronic_dielectric_constant": 4.02, "static_dielectric_constant": 15.5, "mean_born_charges_e": {"Hf": 5.12, "O": -2.36, "Ta": 5.72}}, "run_times": ["r²SCAN+rVV10 relaxation, perturbation theory with a field and Allen–Feldman sums in our DFT code (97 atoms): 703 s on 16 vCPUs (AMD EPYC)."]}